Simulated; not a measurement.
{"formula": "Rb3Ac2PuO6", "space_group": "C2/m", "property": "band gap", "method": {"name": "HSE06, without phonons or spin–orbit coupling", "program": "dft", "known_error": "We have no test on such magnets, and in our tests on four magnetic dioxides of actinides HSE06 missed the measured gap by 0.3 eV on average."}, "notes": ["Whether the gap is direct is judged in the zone of the magnetic cell, which is twice as large as the crystal's primitive cell and folds its bands.", "Spin–orbit coupling, which is left out, splits a partly filled f shell, and may change this gap markedly.", "The remaining notes are on the crystal's structure and ground state.", "A partly filled 5f shell has several states in r²SCAN, and a calculation can end in one that is up to 0.1 eV per atom above the lowest, with another gap and another ranking of the magnetic orders.", "r²SCAN puts the filled 5f levels of plutonium too high and the empty ones too low, so the real gap may be much wider than r²SCAN's, as it was by 1.5 to 2 eV in our tests of three dioxides.", "r²SCAN can choose the wrong magnetic order, or give one to a crystal that really has none."], "caution": "The crystal's structure or ground state is in some doubt; see the notes after the results.", "structure": {"cell": {"a": 6.576, "b": 11.349, "c": 6.919, "beta": 108.59}, "sites": [["Rb", "2a", 0, 0, 0], ["Rb", "4g", 0, 0.3369, 0], ["Ac", "4h", 0, 0.1666, 0.5], ["Pu", "2d", 0, 0.5, 0.5], ["O", "4i", 0.2422, 0, 0.6851], ["O", "8j", 0.2204, 0.3412, 0.6838]], "relaxed_in": "r²SCAN", "starting_structure": "a calculated one from the Alexandria database"}, "values": {"band_gap_eV": 2.18, "gap_type": "direct", "least_direct_gap_eV": 2.18, "band_gap_with_spin_orbit_eV": null}, "ground_state": {"method": "r²SCAN", "program": "dft", "energy_above_hull_meV_per_atom": 22, "band_gap_eV": 0.8, "band_gap_with_spin_orbit_eV": 0.58, "magnetic_order": "antiferromagnetic", "kind_of_order_is_decided_in_this_method": false}, "notes_on_the_results": {"notes": ["HSE06 with spin–orbit coupling isn't set up here for magnets. The change that the coupling makes in r²SCAN would leave a gap of 1.96 eV, but what it does to this partly filled shell there needn't hold in HSE06.", "The remaining notes are on the crystal's structure and ground state.", "The ground state's moments on plutonium are the spins alone, without the orbital moments that spin–orbit coupling brings. The real moments on plutonium, and their order, may be quite different, or they may vanish.", "The magnetic order is undecided, since the lowest states are too close to rank with confidence.", "The gap depends on the order: in r²SCAN and on the same k-points, another state, with a net moment of 5.0 μB per formula unit, has a gap that is 0.08 eV narrower."]}, "run_times": {"this_property": ["HSE06 single point with band energies, 2 runs (24 atoms, 12 k-points, bands at 1 k-point, spin-polarised): 12 to 13 min each on 32 vCPUs (Intel Xeon).", "PBEsol+U single point, 2 runs (24 atoms, 8 k-points, spin-polarised): 42 s to 2.5 min each on 4 vCPUs (Intel Xeon).", "PBEsol+U search for the lowest filling of the orbitals (24 atoms, 8 k-points, spin-polarised, light settings): 9.6 min on 4 vCPUs (Intel Xeon).", "Together these used 14 vCPU-hours."]}}